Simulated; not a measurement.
{"formula": "UON", "space_group": "Pnma", "property": "relaxed structure and formation energy", "method": {"name": "r²SCAN", "program": "dft", "known_error": "On compounds of Pa to Cm in our tests, with or without rVV10, it missed over 50 measured formation enthalpies by 0.07 to 0.08 eV per atom and 147 volumes by 2.2% on average. Its competing phases and elements may have used any of our builds. Put on one zero, their energies agreed within 0.13 meV per atom in nine of ten, but about one magnetic run in fifty ended in another state."}, "notes": ["A learned potential took the relaxation's first steps, and DFT finished it. No distortion of lower symmetry was looked for, except any that an order of spins or orbitals brings, so the crystal may be unstable against one.", "The values with spin–orbit coupling rest on a further run, with no atom moved and the spins started along c. All the others leave it out. With Pa to Cm we haven't tested the coupling's effect on the formation energy against measurement, and it can differ much between functionals and between programs.", "The hull is built from a list of measured and predicted phases of these elements, in the same method. Most of those were relaxed by a learned potential and then loosely by DFT, which in a few left the potential's cell as it was.", "In our tests the cohesive energies of Th to Cm missed by up to 1 eV per atom.", "The formation energy is relative to α-U, O₂ molecules and N₂ molecules.", "Our list of phases has no other structure of this formula, so none was compared.", "A partly filled 5f shell has several states in r²SCAN, and a calculation can end in one that is up to 0.1 eV per atom above the lowest, with another gap and another ranking of the magnetic orders. In our tests against measurement, r²SCAN bound U₂N₃ too strongly, by 0.12 to 0.15 eV per atom, though it had UN's formation energy right.", "The moments on uranium are the spins alone, without the orbital moment, which opposes the spin and is usually as large or larger. The real moments on uranium, and their order, may be quite different, or they may vanish.", "Uranium has no stable isotope, so this crystal is radioactive.", "Its two gaps alone don't show whether spin–orbit coupling has inverted the bands.", "With spin–orbit coupling a gap in r²SCAN is usually too narrow, unless the bands are inverted, so it needn't be nearer the real one than the gap without.", "r²SCAN can choose the wrong magnetic order, or give one to a crystal that really has none."], "caution": "Some of these results are doubtful; see the notes after them.", "values": {"formation_energy_eV_per_atom": -2.625, "energy_above_hull_meV_per_atom": 0, "cohesive_energy_eV_per_atom": 6.99, "band_gap_eV": 0.39, "gap_is_direct": true, "least_direct_gap_eV": 0.39, "density_g_per_cm3": 11.6, "volume_Å3_per_atom": 12.79, "magnetic_order": "antiferromagnetic", "kind_of_order_is_decided_in_this_method": false, "net_moment_μB_per_formula_unit": 0.0, "formation_energy_with_spin_orbit_eV_per_atom": -2.669, "band_gap_with_spin_orbit_eV": 0.16, "dimensions_of_bonding": 3, "is_polar": false, "nearest_neighbours_Å": {"U–N": 2.23, "U–O": 2.28}, "neighbours": {"U": "4 N (2 at 2.23 and 2 at 2.37 Å) and 4 O (2 at 2.28, 1 at 2.40 and 1 at 2.43 Å) [UN₄O₄ cube]", "O": "4 U (2 at 2.28, 1 at 2.40 and 1 at 2.43 Å)", "N": "4 U (2 at 2.23 and 2 at 2.37 Å)"}, "shortest_distances_of_other_pairs_Å": {"U–U": 3.69}, "lowest_mixture_of_other_formulas": [{"formula": "UN2", "space_group": "Fm-3m", "share_of_atoms": 0.5, "formation_energy_eV_per_atom": -1.558, "structure_is_from": "the Materials Project"}, {"formula": "UO2", "space_group": "Cmce", "share_of_atoms": 0.5, "formation_energy_eV_per_atom": -3.691, "structure_is_from": "our own calculations"}], "energy_above_that_mixture_meV_per_atom": 0}, "structure": {"cell": {"a": 7.535, "b": 3.776, "c": 5.392}, "sites": [["U", "4c", 0.127, 0.25, 0.235], ["O", "4c", 0.3837, 0.25, 0.9706], ["N", "4c", 0.3701, 0.25, 0.4698]], "relaxed_in": "r²SCAN", "before_relaxation": {"source": "a calculated one from the Alexandria database", "space_group": "Pnma", "cell": {"a": 7.517, "b": 3.773, "c": 5.35}, "sites": [["U", "4c", 0.1263, 0.25, 0.2363], ["O", "4c", 0.3793, 0.25, 0.9872], ["N", "4c", 0.3728, 0.25, 0.4863]]}}, "notes_on_the_results": {"notes": ["Through its 4 O and 4 N, U shares edges with 12 U.", "The relaxed crystal is itself among the listed phases, one from Alexandria.", "The magnetic order is undecided, since the lowest states are too close to rank with confidence.", "The gap depends on the order: in r²SCAN and on the same k-points, another state, with a net moment of 1.0 μB per formula unit, has no gap.", "The band gap is direct, at Γ. r²SCAN puts the filled 5f levels of uranium too high and the empty ones too low, so the real gap may be much wider than r²SCAN's."]}, "run_times": {"relaxation_and_ground_state": ["The learned potential PET-OMat, first guess at the structure, which DFT may not use (12 atoms): 10 s on 4 vCPUs (AMD EPYC).", "r²SCAN single point, 2 runs (12 atoms): 15 s (320 k-points, light settings) and 27 s (72 k-points, spin-polarised) on 4 vCPUs (Intel Xeon).", "r²SCAN single point, 24 runs (spin-polarised): from 5 s (12 atoms, 288 k-points, light settings) to 99 s (24 atoms, 300 k-points) on 16 vCPUs, summing to 14 min.", "r²SCAN relaxation, 5 runs (spin-polarised): from 72 s (12 atoms, 280 k-points, 9 steps) to 7.5 min (24 atoms, 60 k-points, 11 steps) on 16 vCPUs, summing to 27 min.", "r²SCAN single point with band energies, 2 runs (12 atoms, 600 k-points, spin-polarised): 39 s (bands at 162 k-points) and 52 s (bands at 15 k-points) on 16 vCPUs (Intel Xeon).", "r²SCAN single point with band energies (12 atoms, 80 k-points, bands at 13 k-points, spin-polarised): 30 s on 4 vCPUs (Intel Xeon).", "r²SCAN+SOC single point with band energies, 2 runs (12 atoms, 80 k-points): 14 s (bands at 13 k-points) and 16 s (with a search for the band edges over many further k-points) on 16 vCPUs (AMD EPYC).", "Together these used 11 vCPU-hours."]}}